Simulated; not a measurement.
{"formula": "Cs3TaSe4", "space_group": "Pnma", "property": "band gap", "method": {"name": "HSE06, without phonons or spin–orbit coupling, but for the values that name the coupling", "program": "dft", "known_error": "In our tests on 150 semiconductors to which it gave 1 to 4 eV, HSE06 missed the measured gap by 0.3 eV on average, and was up to about 1 eV too narrow in ionic ones."}, "notes": ["The change that spin–orbit coupling makes to the gap is from HSE06 made self-consistent with it.", "In our tests on 16 gaps under 4 eV, HSE06 with the coupling was 0.2 eV narrower than measured on average, and it can be 1 eV narrower in an ionic crystal."], "values": {"band_gap_eV": 3.31, "gap_type": "direct", "valence_top_at": "Γ", "conduction_bottom_at": "Γ", "least_direct_gap_eV": 3.31, "band_gap_with_spin_orbit_eV": 3.26, "least_direct_gap_with_spin_orbit_eV": 3.26}, "structure": {"cell": {"a": 10.24, "b": 11.835, "c": 10.239}, "sites": [["Cs", "4c", 0.1452, 0.25, 0.093], ["Cs", "8d", 0.0461, 0.5397, 0.2931], ["Ta", "4c", 0.2203, 0.25, 0.5201], ["Se", "4c", 0.0033, 0.25, 0.4305], ["Se", "4c", 0.2059, 0.25, 0.7531], ["Se", "8d", 0.1675, 0.5825, 0.9527]], "relaxed_in": "r²SCAN+rVV10", "starting_structure": "a calculated one from the Open Quantum Materials Database"}, "ground_state": {"method": "r²SCAN+rVV10", "program": "dft", "energy_above_hull_meV_per_atom": 0, "band_gap_eV": 2.76, "band_gap_with_spin_orbit_eV": 2.72, "magnetic_order": "none"}, "run_times": {"this_property": ["HSE06 single point with band energies (32 atoms, 4 k-points, bands at 4 k-points): 43 s on 32 vCPUs (AMD EPYC).", "HSE06 single point (32 atoms, 4 k-points): 25 s on 32 vCPUs (AMD EPYC).", "HSE06+SOC single point (32 atoms, 4 k-points): 1.8 min on 32 vCPUs (AMD EPYC).", "Together these used 95 vCPU-minutes."]}}